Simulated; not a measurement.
{"material": "amorphous Si₇₀La₃₀ oxide", "family": "silicate glasses and oxynitrides", "design": {"base": "Si", "second": "La", "second_percent": 30, "third": null, "third_percent": 0, "fourth": null, "fourth_percent": 0, "nitrogen": 0}, "nominal_atomic_percent": {"La": 10.53, "O": 64.91, "Si": 24.56}, "method": "One cell of this glass, which learned potentials quenched from the melt and DFT then relaxed. One cell's values scatter about the glass's. Springs kept the hot anions from pairing. So fast a quench leaves more disorder than a real glass has, and the composition may really crystallise or unmix. VASP then calculated the cells in r²SCAN+rVV10 at one k-point, without spin. A cell counts as relaxed if no force is over 0.15 eV/Å. A learned potential proposes how the ions follow a strain or a field, and directions in which it slides are pinned. That can leave one cell's modulus a fifth too high. The moduli are Voigt's averages, an upper bound. Neighbours are counted within 1.32 times the cation's usual distance to its three nearest anions, and their means are over the cations. The mean bond length averages each kind of bond's median. The formation energy is from the elements' crystals and molecules, whose runs had their own cutoff and k-meshes, with no correction. The electrons' responses are plain r²SCAN's. The spectrum is of independent electrons on a finer mesh, with the empty bands raised by HSE06's shift. Tauc's line is fitted where α is 30,000 to 200,000 per cm, and no gap is given where it ends well below the cells' lowest transitions. The index is at 633 nm, from ε∞ in a finite field, with that spectrum's dispersion.", "check_against_measurements": {"summary": "Against measurements on dense films and bulk glasses of oxides and oxynitrides, this method's mean error, and its root-mean-square error in a change, were: density 1% low and 5% (45 cases); Young's modulus 18% low and 21% (29 cases); index 1% high and 3% (34 cases); dielectric constant κ 3% low and 37% (76 cases); Tauc gap 13% low and 23% (31 cases, and 1 with no value). Over amorphous materials of all sorts, they were 1% high and 2% for 50 bond lengths, and 1% high and 13% for 53 coordination numbers. No formation energy or thermal conductivity was compared.", "properties": {"density": {"bar": "met", "least_change_taken_as_resolved": "12%"}, "Young's modulus": {"bar": "missed, with an error in a change of 21% (23% among films), against a bar of 11% and 64% for predicting no change", "least_change_taken_as_resolved": "26%"}, "refractive index": {"bar": "missed, with an error in a change of 4.1% among films, against a bar of 3.5% and 19% for predicting no change", "least_change_taken_as_resolved": "7%"}, "dielectric constant κ": {"bar": "missed, with an error in a change of 37% (45% among films), against a bar of 15% and 90% for predicting no change", "least_change_taken_as_resolved": "57%"}, "Tauc gap": {"bar": "missed, with an error in a change of 23%, against a bar of 9% and 39% for predicting no change", "least_change_taken_as_resolved": "26%"}, "mean bond length": {"bar": "missed, with an error in a change of 2.7% among films, against a bar of 2% and 22% for predicting no change", "least_change_taken_as_resolved": "4%"}, "mean coordination number": {"bar": "missed, with an error in a change of 13% (15% among films), against a bar of 10% and 69% for predicting no change", "least_change_taken_as_resolved": "17%"}}}, "known_limit": "In the comparison with measurements, five of nine films with much La or Zr had a calculated κ of 1.6 to 1.8 times the measured one, though two of LaLuO₃ had a third too little. So a rise in κ that comes from adding either may not be real.", "atoms_in_the_cell": {"La": 10, "O": 63, "Si": 24}, "density_g_per_cm3": 3.76, "youngs_modulus_gpa": 74.949, "mean_coordination": 4.853, "mean_bond_length_angstrom": 1.995, "formation_energy_ev_per_atom": -3.231, "static_dielectric_constant": 9.728, "refractive_index": 1.688, "tauc_gap_ev": 6.464, "bulk_modulus_gpa": 47.528, "shear_modulus_gpa": 30.291, "electronic_dielectric_constant": 2.807, "hse06_gap_between_levels_at_gamma_ev": 5.883, "failures": [], "structure_from_the_learned_potential": {"cubic_cell_side_angstrom": 11.076, "positions_angstrom": {"La": [[6.365, 0.931, 0.114], [9.004, 3.327, 6.027], [2.125, 10.655, 10.571], [6.901, 5.859, 3.998], [8.786, 9.371, 5.859], [0.691, 4.352, 8.399], [9.573, 1.438, 1.148], [3.449, 9.094, 3.254], [3.055, 1.521, 5.644], [1.525, 9.092, 6.93]], "O": [[10.499, 7.815, 6.136], [10.416, 7.178, 1.175], [7.004, 4.678, 9.607], [6.162, 0.058, 8.803], [10.53, 0.148, 8.845], [4.823, 7.17, 6.825], [8.431, 2.578, 10.327], [5.038, 10.179, 1.111], [7.397, 2.393, 1.765], [1.808, 6.685, 8.146], [9.126, 5.573, 5.367], [6.753, 2.594, 7.186], [4.483, 10.602, 4.667], [4.058, 0.859, 10.011], [9.09, 8.645, 3.121], [0.889, 1.465, 0.045], [6.019, 1.269, 3.664], [8.257, 0.759, 7.777], [11.056, 6.468, 9.856], [5.193, 3.539, 2.582], [7.281, 3.536, 4.22], [10.553, 10.704, 6.349], [3.264, 5.546, 5.473], [4.813, 3.93, 8.342], [10.842, 6.811, 3.745], [6.418, 5.133, 6.614], [2.999, 2.707, 1.244], [6.769, 0.122, 5.987], [2.063, 3.498, 6.594], [0.477, 3.27, 1.783], [10.642, 0.082, 2.687], [3.676, 5.273, 1.29], [4.539, 7.68, 0.92], [8.454, 9.369, 8.511], [10.763, 2.274, 7.192], [0.593, 5.447, 5.888], [6.836, 8.357, 1.848], [8.668, 7.523, 10.379], [5.127, 3.49, 11.008], [4.695, 5.902, 10.047], [9.346, 4.29, 8.395], [10.364, 2.91, 4.122], [1.671, 0.497, 7.403], [7.011, 9.833, 3.998], [4.836, 7.152, 4.108], [1.778, 4.02, 3.987], [2.376, 7.067, 10.804], [9.257, 5.007, 10.94], [1.058, 8.885, 9.418], [4.674, 3.206, 5.69], [8.474, 0.007, 10.474], [3.556, 9.881, 8.499], [6.422, 8.829, 10.346], [7.911, 10.82, 1.782], [7.245, 7.504, 5.819], [1.667, 10.276, 4.41], [1.579, 3.941, 10.434], [2.016, 10.429, 1.889], [8.499, 6.141, 2.554], [4.737, 0.996, 7.282], [1.572, 1.565, 3.505], [6.967, 7.202, 8.395], [2.808, 8.101, 5.339]], "Si": [[5.723, 8.784, 0.733], [0.682, 2.965, 3.388], [9.712, 7.154, 2.633], [6.388, 6.776, 6.963], [8.523, 4.067, 9.78], [3.954, 6.988, 5.454], [6.589, 0.947, 7.421], [1.962, 4.638, 5.474], [7.779, 9.479, 2.573], [6.012, 11.017, 4.554], [8.926, 10.946, 8.971], [10.487, 6.423, 5.304], [5.427, 4.49, 9.73], [4.468, 0.095, 8.645], [4.227, 3.747, 1.297], [6.548, 2.692, 3.08], [0.059, 0.739, 7.398], [7.628, 8.25, 9.417], [1.092, 11.07, 3.11], [9.816, 6.515, 10.895], [1.357, 7.313, 9.537], [5.549, 3.713, 6.892], [3.781, 6.448, 0.179], [1.51, 2.875, 0.532]]}}, "structure_relaxed_by_dft": {"cubic_cell_side_angstrom": 11.069, "positions_angstrom": {"La": [[6.355, 0.922, 0.105], [9.0, 3.332, 6.044], [2.115, 10.653, 10.558], [6.909, 5.866, 3.988], [8.78, 9.381, 5.848], [0.693, 4.353, 8.399], [9.565, 1.44, 1.152], [3.443, 9.083, 3.248], [3.051, 1.518, 5.638], [1.52, 9.095, 6.915]], "O": [[10.487, 7.815, 6.141], [10.432, 7.184, 1.175], [6.992, 4.674, 9.602], [6.166, 0.043, 8.782], [10.527, 0.161, 8.855], [4.832, 7.173, 6.826], [8.434, 2.575, 10.315], [5.039, 10.175, 1.128], [7.384, 2.387, 1.759], [1.818, 6.685, 8.128], [9.115, 5.57, 5.372], [6.752, 2.597, 7.186], [4.484, 10.584, 4.672], [4.055, 0.836, 9.985], [9.087, 8.623, 3.127], [0.882, 1.459, 0.055], [6.01, 1.263, 3.65], [8.258, 0.768, 7.766], [11.05, 6.47, 9.839], [5.189, 3.546, 2.581], [7.269, 3.534, 4.228], [10.551, 10.71, 6.357], [3.266, 5.543, 5.481], [4.807, 3.912, 8.334], [10.846, 6.794, 3.751], [6.414, 5.131, 6.607], [2.986, 2.701, 1.269], [6.79, 0.137, 5.965], [2.06, 3.49, 6.589], [0.459, 3.261, 1.792], [10.625, 0.088, 2.704], [3.662, 5.274, 1.291], [4.536, 7.676, 0.911], [8.449, 9.37, 8.499], [10.76, 2.287, 7.205], [0.588, 5.434, 5.897], [6.84, 8.341, 1.837], [8.674, 7.54, 10.385], [5.104, 3.483, 11.0], [4.675, 5.894, 10.03], [9.339, 4.306, 8.387], [10.352, 2.908, 4.148], [1.679, 0.507, 7.414], [7.006, 9.824, 3.986], [4.844, 7.146, 4.11], [1.772, 4.027, 3.984], [2.365, 7.073, 10.795], [9.25, 5.014, 10.933], [1.054, 8.89, 9.4], [4.671, 3.195, 5.676], [8.456, 0.006, 10.469], [3.56, 9.851, 8.458], [6.415, 8.833, 10.333], [7.917, 10.806, 1.777], [7.255, 7.51, 5.815], [1.667, 10.269, 4.424], [1.57, 3.945, 10.443], [2.007, 10.425, 1.897], [8.513, 6.118, 2.538], [4.75, 0.983, 7.259], [1.561, 1.565, 3.519], [6.978, 7.188, 8.395], [2.81, 8.094, 5.334]], "Si": [[5.721, 8.779, 0.73], [0.673, 2.966, 3.399], [9.722, 7.138, 2.632], [6.398, 6.777, 6.959], [8.516, 4.072, 9.773], [3.959, 6.983, 5.46], [6.592, 0.947, 7.405], [1.964, 4.636, 5.475], [7.781, 9.463, 2.568], [6.011, 11.008, 4.545], [8.921, 10.945, 8.966], [10.48, 6.419, 5.313], [5.416, 4.483, 9.723], [4.473, 0.07, 8.617], [4.212, 3.747, 1.302], [6.538, 2.691, 3.079], [0.065, 0.75, 7.409], [7.63, 8.25, 9.411], [1.084, 11.062, 3.125], [9.818, 6.519, 10.89], [1.355, 7.315, 9.518], [5.545, 3.711, 6.882], [3.768, 6.446, 0.172], [1.501, 2.874, 0.546]]}}, "run_times": ["melt and quench on the learned potential PET-MAD-S 1.6 (with VASP's single points, to correct its pressure), 6 runs (97 to 102 atoms): 3,868 to 13,700 s each on 4 vCPUs (AMD EPYC, Intel Xeon).", "r²SCAN+rVV10 relaxation in VASP, 6 runs (97 to 102 atoms): 293 to 856 s each on 16 vCPUs (AMD EPYC, Intel Xeon).", "r²SCAN response to a field in VASP, 4 runs (97 atoms): 994 to 2,770 s each on 16 vCPUs (AMD EPYC, Intel Xeon).", "r²SCAN+rVV10 force constants in VASP, 4 runs (97 atoms): 568 to 845 s each on 16 vCPUs (AMD EPYC, Intel Xeon).", "r²SCAN+rVV10 elastic constants in VASP, 6 runs (97 to 102 atoms): 1,039 to 2,807 s each on 16 vCPUs (AMD EPYC, Intel Xeon).", "HSE06 levels in VASP, 4 runs (97 atoms): 199 to 332 s each on 16 vCPUs (AMD EPYC, Intel Xeon).", "r²SCAN optical spectrum in VASP, 4 runs (97 atoms): 733 to 928 s each on 16 vCPUs (AMD EPYC, Intel Xeon).", "r²SCAN response to a field in VASP (again, by damped steps, as the Born charges had missed their sum rule) (97 atoms): 2,019 s on 16 vCPUs (Intel Xeon)."]}